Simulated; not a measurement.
{"formula": "SrP2O6", "space_group": "P2_1/c", "property": "Seebeck coefficient against doping and temperature", "of": {"carriers": "electrons"}, "method": {"name": "Boltzmann equation at a constant relaxation time, on HSE06's bands with spin–orbit coupling, as our own script fitted them to its levels and r²SCAN's", "program": "The DFT code and BoltzTraP2 26.3.1", "known_error": "In our only tests with gaps over 1 eV in r²SCAN, on three oxides and TiCoSb, whose gaps reach 2.2 eV, it fell short of all 14 measured coefficients, typically by a third. Our checks add no k-points between the lines that a note describes, so a value can occasionally be off by several times what they show, above all where many bands cross near an edge, as in a supercell."}, "notes": ["Each mass is that of one parabolic band with as many electrons and the same conductivity or Seebeck coefficient.", "The values without an axis are for grains of all orientations side by side. In so low a symmetry the axes are the conductivity's principal ones, which are found anew at each doping and temperature.", "While one sign of carrier conducts, the coefficient depends on how the relaxation time changes with energy, and not on its length. The second set of values has scattering in proportion to the density of states, which in doped crystals missed measurements by more, nearly always falling short, and sometimes had the wrong sign.", "The highest power factor is sought among the dopings of 10¹⁷ to 10²¹ per cm³ that give the coefficient the carriers' own sign, and leave the Fermi level within 0.5 eV of the gap.", "Doping only moves the Fermi level in the static crystal's bands, which is crude at 10²¹ per cm³. Phonon drag and polarons are left out, and whether the crystal can be so doped or so heated isn't calculated.", "The remaining notes are on the crystal's structure and ground state.", "The gap in r²SCAN is typically 20 to 30% too narrow, by our tests."], "caution": "The crystal's structure or ground state is in some doubt; see the notes after the results.", "structure": {"cell": {"a": 4.505, "b": 10.923, "c": 10.41, "beta": 91.67}, "sites": [["Sr", "4e", 0.0294, 0.1926, 0.0138], ["P", "4e", 0.0698, 0.5125, 0.7834], ["P", "4e", 0.4358, 0.6519, 0.2071], ["O", "4e", 0.0175, 0.121, 0.6431], ["O", "4e", 0.0411, 0.5141, 0.6398], ["O", "4e", 0.1012, 0.6109, 0.1693], ["O", "4e", 0.395, 0.0279, 0.3306], ["O", "4e", 0.4695, 0.6732, 0.348], ["O", "4e", 0.4985, 0.2485, 0.8858]], "relaxed_in": "r²SCAN", "starting_structure": "a calculated one from the Materials Project"}, "values": {"net_doping_per_cm3": [1e+18, 1e+19, 1e+20, 1e+21], "seebeck_coefficient_microvolt_per_K": {"300 K": [-405, -214, -69, null], "600 K": [-496, -300, -126, null], "900 K": [-550, -353, -170, null]}, "seebeck_coefficient_with_scattering_by_density_of_states_microvolt_per_K": {"300 K": [-360, -174, -44, null], "600 K": [-449, -254, -90, null], "900 K": [-501, -305, -128, null]}, "seebeck_coefficient_by_axis_microvolt_per_K": {"best conducting": {"300 K": [null, null, -70, null], "600 K": [-496, -300, -126, null], "900 K": [-549, -352, -168, null]}, "second": {"300 K": [-406, -215, -70, null], "600 K": [-496, -300, -126, null], "900 K": [-549, -352, -168, null]}, "third": {"300 K": [-405, -214, -66, null], "600 K": [-495, -300, -128, null], "900 K": [-552, -355, -174, null]}}, "conductivity_over_relaxation_time_1e18_per_ohm_m_s": {"300 K": [0.055, 0.55, 5.3, null], "600 K": [0.054, 0.54, 5.2, null], "900 K": [0.053, 0.53, 5.2, null]}, "conductivity_over_relaxation_time_by_axis_1e18_per_ohm_m_s": {"best conducting": {"300 K": [null, null, 5.6, null], "600 K": [0.056, 0.56, 5.5, null], "900 K": [0.055, 0.55, 5.4, null]}, "second": {"300 K": [0.056, 0.56, 5.4, null], "600 K": [0.055, 0.55, 5.4, null], "900 K": [0.054, 0.54, 5.3, null]}, "third": {"300 K": [0.052, 0.52, 4.9, null], "600 K": [0.05, 0.5, 4.9, null], "900 K": [0.05, 0.49, 4.9, null]}}, "fermi_level_above_the_conduction_band_bottom_eV": {"300 K": [-0.06, 0.01, 0.15, null], "600 K": [-0.17, -0.04, 0.13, null], "900 K": [-0.3, -0.12, 0.11, null]}, "conductivity_mass_in_electron_masses": {"300 K": [0.51, 0.51, 0.53, null], "600 K": [0.52, 0.52, 0.54, null], "900 K": [0.53, 0.53, 0.54, null]}, "seebeck_mass_in_electron_masses": {"300 K": [0.5, 0.5, 0.51, null], "600 K": [0.51, 0.51, 0.52, null], "900 K": [0.52, 0.52, 0.53, null]}, "highest_power_factor_over_relaxation_time_1e10_W_per_m_K2_s": {"300 K": 3.0, "600 K": 8.4, "900 K": 16}, "doping_at_that_power_factor_per_cm3": {"300 K": 3e+19, "600 K": 1e+20, "900 K": 2e+20}, "seebeck_coefficient_at_that_power_factor_microvolt_per_K": {"300 K": -131, "600 K": -124, "900 K": -126}, "gap_of_these_bands_eV": 7.48}, "ground_state": {"method": "r²SCAN", "program": "dft", "energy_above_hull_meV_per_atom": 7, "magnetic_order": "none"}, "notes_on_the_results": {"notes": ["The bands are r²SCAN's, corrected by a fit to HSE06's own levels at 36 k-points. Near the edges the fit misses a point that is left out of it by about 1 meV, on average.", "The bands have a gap of 7.48 eV, against a gap of 6.32 eV in r²SCAN with spin–orbit coupling.", "Within 0.3 eV of their bottom, the conduction bands have minima at Γ (one valley).", "The sums count the calculated bands' states within 1.2 eV of the band edges, with BoltzTraP2's limit on the Fermi function's argument (fd._FD_XMAX) set to 60. For the second set, our script finds the mean squared velocity at each energy in bins of 0.005 meV, on up to eight randomly shifted k-meshes.", "BoltzTraP2 interpolated the bands from 312 k-points that symmetry leaves distinct, and misses further points near the edges by about 1 meV. The crystal's lattice planes lie up to 10.9 Å apart, so each k-point near a band edge was put on a line of 12 across the zone, at right angles to those planes. As a check, the sums were repeated with lines of half as many, and with a Fourier series that is smoother from one line to the next, each time with other random shifts. That changes the given tables of Seebeck coefficients and conductivities by 5% or less, with a coefficient's size taken as at least 86 μV/K and at most 500. Any that it changes by over 5%, or doesn't give, is null, as is an axis's coefficient wherever its conductivity is. So is any mass or power factor that rests on one, or itself changes by over 10%, or whose best doping isn't settled.", "A Seebeck coefficient is also null where the Fermi level would lie over 0.5 eV beyond the gap, which wasn't calculated.", "The remaining notes are on the crystal's structure and ground state.", "The crystal lies 7 meV per atom above another structure of this formula, a measured one (COD 8104077) in space group P2_1/c too but with its atoms arranged differently."]}, "run_times": {"this_property": ["r²SCAN+SOC single point with band energies, 4 runs (36 atoms, 20 k-points): from 30 s (bands at 6 k-points) to 95 s (bands at 65 k-points) on 16 vCPUs (AMD EPYC), summing to 4.0 min.", "Gaussian-process model of a hybrid's correction to the bands, 3 runs: 1 to 2 s each on 4 vCPUs (Intel Xeon), summing to 4 s.", "HSE06+SOC single point with band energies, 4 runs (36 atoms, 8 k-points, light settings): from 91 s (bands at 6 k-points) to 2.0 min (bands at 9 k-points) on 32 vCPUs, summing to 7.1 min.", "r²SCAN+SOC single point with band energies, 3 runs (36 atoms, 20 k-points): from 3.2 min (bands at 66 k-points) to 5.3 min (bands at 65 k-points) on 16 vCPUs (Intel Xeon), summing to 12 min.", "BoltzTraP2, band interpolation and Boltzmann transport, 3 runs (36 atoms, 25 bands): from 39 s (223 irreducible k-points) to 44 s (312 irreducible k-points) on 4 vCPUs (AMD EPYC), summing to 2.1 min.", "BoltzTraP2, band interpolation and search for valleys (36 atoms, 25 bands, 122 irreducible k-points): 4 s on 4 vCPUs (AMD EPYC).", "Together these used 8.1 vCPU-hours."]}}